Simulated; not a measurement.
{"formula": "Na2CdUBr8", "space_group": "P2/m", "property": "refractive index and optical absorption", "method": {"name": "r²SCAN+U by independent particles, moved to HSE06's gap, without excitons, local fields, phonons or spin–orbit coupling", "program": "dft", "known_error": "We have no test on magnets, and in our tests on 54 other crystals with direct gaps over 1.2 eV, it missed the refractive index measured below the gap by 3% on average."}, "notes": ["In a magnet one shift for all transitions is crude, and those within an ion's own shell, which colour many such crystals, are missing. With uranium, spin–orbit coupling could lower the edge by anything from almost nothing to about 1.2 eV, and no value from this spectrum is corrected for that. If p, d or f levels of uranium form a band edge, spin–orbit coupling mixes them, which can brighten a weak or forbidden transition, though not one that parity forbids, and can shrink the spread between polarisations. r²SCAN+U misplaces the f levels of uranium, so the transitions from or to them are unreliable.", "Spin–orbit coupling, which is left out, splits a partly filled f shell, and may change the gap and this spectrum markedly.", "The onsets share the error of HSE06's gap. We have no test on such magnets, and in our tests on four magnetic dioxides of actinides HSE06 missed the measured gap by 0.3 eV on average.", "Coordinates of k are in the reciprocal axes of the conventional cell.", "The remaining notes are on the crystal's structure and ground state.", "The ground state's moments on uranium are the spins alone, without the orbital moments that spin–orbit coupling brings. The real moments on uranium, and their order, may be quite different, or they may vanish.", "In our tests on UO₂, CeO₂ and CeF₃, the gap in r²SCAN+U was about 1 to 3 eV too narrow (against the measured gaps in Chen and Kaltsoyannis, J. Phys. Chem. C 126, 11426, 2022; Lukens et al., Chemical Science, 2023; and Itoh et al., Journal of Luminescence, 2009).", "r²SCAN+U can choose the wrong magnetic order, or give one to a crystal that really has none."], "caution": "The crystal's structure or ground state is in some doubt; see the notes after the results.", "values": {"refractive_index_at_long_wavelengths": 1.82, "electronic_permittivity": 3.3, "refractive_index_at_589_nm": 1.86, "refractive_index_at_589_nm_by_polarisation": {"at 34° from a": 1.82, "along b": 1.87, "at 38° from c": 1.9}, "birefringence_at_long_wavelengths": 0.071, "birefringence_at_589_nm": 0.082, "abbe_number": 24, "onset_of_direct_absorption_at_1_per_μm_eV": 3.46, "onset_above_band_gap_eV": 0.45, "onset_of_direct_absorption_at_10_per_μm_eV": 4.69, "direct_absorption_at_589_nm_per_μm": 0, "efficiency_of_an_ideal_solar_cell_0.5_μm_thick_by_direct_absorption_percent": 1.6}, "structure": {"cell": {"a": 6.627, "b": 8.588, "c": 6.88, "beta": 94.32}, "sites": [["Na", "2i", 0, 0.2369, 0], ["Cd", "1g", 0.5, 0, 0.5], ["U", "1h", 0.5, 0.5, 0.5], ["Br", "2m", 0.2566, 0, 0.1843], ["Br", "2n", 0.2424, 0.5, 0.164], ["Br", "4o", 0.2683, 0.2622, 0.6546]], "relaxed_in": "r²SCAN+U (U = 1 eV on uranium)", "starting_structure": "a calculated one from the Alexandria database"}, "ground_state": {"method": "r²SCAN+U", "program": "dft", "energy_above_hull_meV_per_atom": 42, "magnetic_order": "ferromagnetic", "kind_of_order_is_decided_in_this_method": false}, "notes_on_the_results": {"notes": ["Every transition is moved up by 1.31 eV, which makes the least direct gap 3.05 eV, as in HSE06. The band gap in HSE06 is 3.00 eV, and without phonons nothing is absorbed between the two.", "The transition across r²SCAN+U's least direct gap, at the zone-boundary point k = (0.5, 0.5, −0.5), is forbidden or nearly so: its Kane energy 2|p|²/m is under 0.01 eV. No transition at that point up to 3.0 eV higher has a mean Kane energy of 1 eV.", "Direct absorption that is under 1 per μm, but can still matter in a thick piece, begins at the least direct gap of 3.05 eV.", "Some polarisation reaches 1 per μm at 3.19 eV, and at 3.48 eV all of them do, a spread of 0.30 eV. The first polarisation lies at 46° from a and the last at 26° from c, 23° apart. In between, the strongest absorption falls back to 0.00 per μm, at 3.38 eV.", "Up to 10 eV, the mean ε₂, smoothed by 0.1 eV, has peaks of 3.3 at 7.3 eV and 4.6 at 9.4 eV.", "Sunlight (AM1.5G) offers 1.8 mA/cm² above the band gap of 3.00 eV, of which a film 500 nm thick on a mirror, with no reflection at its front, absorbs 0.7. With only the radiative loss of a perfect absorber with that gap, a film's efficiency would be 1.6%.", "The remaining notes are on the crystal's structure and ground state.", "The magnetic order is undecided, since the lowest states are too close to rank with confidence."]}, "run_times": {"this_property": ["HSE06 single point with band energies, 2 runs (12 atoms, 24 k-points, bands at 5 k-points, spin-polarised): 8.0 to 8.6 min each on 16 vCPUs (Intel Xeon).", "PBEsol+U single point, 2 runs (12 atoms, 8 k-points, spin-polarised): 17 s to 3.4 min each on 4 vCPUs (Intel Xeon).", "PBEsol+U search for the lowest filling of the orbitals (12 atoms, 8 k-points, spin-polarised, light settings): 8.1 min on 4 vCPUs (Intel Xeon).", "r²SCAN+U single point with independent-particle optics, 2 runs (12 atoms, 96 k-points, spin-polarised): 77 s (1 k-point for the optics, 36 empty bands) and 6.0 min (80 empty bands, k·p interpolation between the k-points) on 16 vCPUs (Intel Xeon).", "Together these used 7.2 vCPU-hours."]}}